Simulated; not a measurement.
{"material": "P6₃/mmc Zn(0001) on P6₃/mmc ZrNi₃(0001)", "family": "joints between two conductors", "design": {"substrate": "ZrNi3", "film": "Zn", "fit": 1}, "method": "One abrupt interface between two stoichiometric slabs in vacuum, at 0 K, with the film strained to the substrate. Indices are on the axes of each space group's standard setting. Each crystal was relaxed beforehand in r²SCAN+rVV10 in VASP. The learned potential PET-MAD ranked its faces and endings, and with D3 chose the arrangement, and but for magnetic metals and some other magnets set the film's thinning and inner displacements and each slab's far face, which DFT holds as they are. r²SCAN+rVV10 in our DFT code (PAW, 480 eV, dipole correction) relaxed up to 6 Å on each side of the interface, and the same atoms of each slab alone, for up to three pairs of endings. The values are those of the pair with the highest work of separation less the cost of its two cuts, which is the potential's less what the bare slabs gain in DFT.", "check_against_measurements": {"summary": "The works were compared with published values for 30 pairs. The 6 pairs of solid elements, whose values rest on estimated surface energies, were 0.27 J/m² off (root mean square), but the 24 of a metal on a carbide, nitride or boride, mostly measured as liquid drops and then raised by 28% (the median by which the solid metals' calculated surface energies exceed their liquids' measured surface tensions), were 1.3 J/m² too high on average, and their differences hardly beat predicting none (1.15 against 1.26 J/m²). The work functions of 41 faces, nearly all of elements, were 0.31 eV off, and 0.11 eV too low on average. Works between other compounds, and the distance, are unchecked. About a fifth of the library was added after this comparison: most of its magnets, ordered alloys and semimetals, every crystal of over 24 atoms, and those with Pr, Nd or a noble gas.", "properties": {"work of separation": {"bar": "missed, with an error in a change of 1.18 J/m², against a bar of 0.45 and 1.44 for predicting no change", "least_change_taken_as_resolved": "1.45 J/m²"}, "contact potential": {"bar": "missed, with an error in a change of 0.41 eV, against a bar of 0.30 and 0.82 for predicting no change", "least_change_taken_as_resolved": "0.45 eV"}}}, "warnings": ["Nothing tests how far the two crystals would react in time, or whether this interface could be grown. Other faces, endings or oxygen contents can give very different values."], "substrate": {"formula": "ZrNi3", "space_group": "P6_3/mmc", "lattice_lengths_A": [5.248, 5.248, 4.263], "face": "(0001)", "cells_in_the_ending": 1, "outer_planes_before_relaxing": "ZrNi₃, ZrNi₃ at 2.1 Å", "on_the_relaxed_bare_face": "each element's outermost atom lies at a depth of 0.0 Å for Zr and 0.0 Å for Ni", "bare_work_function_eV": 4.72}, "film": {"formula": "Zn", "space_group": "P6_3/mmc", "lattice_lengths_A": [2.628, 2.628, 4.727], "face": "(0001)", "cells_in_the_ending": 1, "outer_planes_before_relaxing": "Zn, Zn at 2.4 Å", "note": "The lattice lengths are the unstrained crystal's, and the bare levels the strained film's.", "bare_work_function_eV": 4.21}, "fit": "4 cells of Zn(0001) on 1 of ZrNi₃(0001), with [2-1-10] along [11-20], in 23.9 Å² and 44 atoms; the film is strained by −0.1% and −0.1% in the plane and +0.8% along its normal", "values": {"work_of_separation_J_per_m2": 3.06, "shortest_distance_across_A": 2.47, "contact_potential_eV": -0.51}, "standard_errors": {}, "definitions": {"work_of_separation_J_per_m2": "The energy to part the interface into two relaxed slabs, with the film still strained.", "shortest_distance_across_A": "The shortest distance between an atom of the substrate and one of the film.", "contact_potential_eV": "The film's work function less the substrate's, on the bare faces that join."}, "search": ["the learned potential PET-MAD, with D3's dispersion, relaxed 32 placings, and has a work of separation of 3.44 J/m² for this one", "ZrNi₃ ends, before relaxing and in one cell of its face, in ZrNi₃, ZrNi₃ at 2.1 Å", "Zn ends, before relaxing and in one cell of its face, in Zn, Zn at 2.4 Å"], "other_endings": [], "bonding": "shortest distance across 2.47 Å (Zn–Ni, the film's atom first); contacts within 1.17 times their covalent radii and 0.7 Å of both atoms' shortest: Zn–Ni 37.7 per nm² at 2.47–2.64 Å, Zn–Zr 12.6 per nm² at 2.85 Å", "structure": {"cell_A": [[5.248, 0.0, 0.0], [-2.624, 4.545, 0.0], [0.0, 0.0, 35.84]], "symbols": "Zr Ni Ni Ni Zr Ni Ni Ni Zr Ni Ni Ni Zr Ni Ni Ni Zr Ni Ni Ni Zr Ni Ni Ni Zn Zn Zn Zn Zn Zn Zn Zn Zn Zn Zn Zn Zn Zn Zn Zn Zn Zn Zn Zn", "substrate_atoms": 24, "positions_from_the_learned_potential_A": [[0.0, 3.03, 6.94], [1.3, 0.75, 6.99], [2.62, 3.05, 6.99], [3.95, 0.75, 6.99], [2.62, 1.52, 9.07], [1.39, 3.83, 9.05], [0.0, 1.43, 9.05], [-1.39, 3.83, 9.05], [0.0, 3.03, 11.17], [1.22, 0.7, 11.19], [2.62, 3.14, 11.19], [4.03, 0.7, 11.19], [2.62, 1.52, 13.31], [1.4, 3.84, 13.31], [0.0, 1.42, 13.31], [-1.4, 3.84, 13.31], [0.0, 3.03, 15.46], [1.2, 0.69, 15.43], [2.62, 3.16, 15.43], [4.05, 0.69, 15.43], [2.63, 1.51, 17.37], [1.38, 3.83, 17.63], [0.0, 1.44, 17.63], [-1.38, 3.83, 17.63], [3.93, 0.76, 28.9], [-0.0, 1.51, 26.51], [3.94, 0.76, 24.22], [0.0, 1.53, 21.96], [3.95, 0.75, 19.78], [1.31, 0.76, 28.9], [2.62, 1.51, 26.51], [1.31, 0.76, 24.22], [2.62, 1.51, 21.99], [1.3, 0.76, 19.77], [2.62, 3.03, 28.9], [-1.32, 3.79, 26.51], [2.63, 3.03, 24.22], [-1.3, 3.78, 21.96], [2.62, 3.04, 19.77], [-0.01, 3.03, 28.9], [1.31, 3.79, 26.51], [0.0, 3.03, 24.22], [1.3, 3.78, 21.96], [-0.0, 3.03, 19.49]], "relaxed_positions_A": [[0.0, 3.03, 6.94], [1.3, 0.75, 6.99], [2.62, 3.05, 6.99], [3.95, 0.75, 6.99], [2.62, 1.52, 9.07], [1.39, 3.83, 9.05], [0.0, 1.43, 9.05], [-1.39, 3.83, 9.05], [0.0, 3.03, 11.17], [1.22, 0.7, 11.19], [2.62, 3.14, 11.19], [4.03, 0.7, 11.19], [2.63, 1.51, 13.29], [1.4, 3.84, 13.31], [0.0, 1.42, 13.31], [-1.4, 3.84, 13.31], [0.0, 3.03, 15.44], [1.21, 0.7, 15.43], [2.62, 3.15, 15.43], [4.04, 0.7, 15.43], [2.62, 1.52, 17.39], [1.38, 3.83, 17.61], [-0.0, 1.44, 17.61], [-1.37, 3.82, 17.61], [3.93, 0.76, 28.99], [-0.01, 1.51, 26.61], [3.94, 0.76, 24.31], [-0.0, 1.53, 22.0], [3.96, 0.75, 19.78], [1.3, 0.76, 28.99], [2.62, 1.51, 26.61], [1.31, 0.76, 24.31], [2.62, 1.52, 22.03], [1.3, 0.75, 19.8], [2.62, 3.03, 28.99], [-1.32, 3.79, 26.61], [2.62, 3.03, 24.31], [-1.3, 3.78, 22.0], [2.63, 3.04, 19.8], [-0.01, 3.03, 28.99], [1.31, 3.79, 26.61], [0.0, 3.03, 24.31], [1.3, 3.78, 22.0], [0.01, 3.03, 19.5]], "largest_force_eV_per_A": 0.025}, "run_times": ["structure search with the learned potential PET-MAD and D3 (44 atoms): 81 s on 16 vCPUs (AMD EPYC).", "r²SCAN+rVV10 relaxation of a slab in our DFT code, 3 runs (20 to 44 atoms): 31 to 109 s each on 16 vCPUs (AMD EPYC, Intel Xeon).", "r²SCAN+rVV10 single point of a slab in our DFT code, 3 runs (20 to 44 atoms): 18 to 110 s each on 16 vCPUs (AMD EPYC)."]}